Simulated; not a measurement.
{"formula": "CeNi(PO4)2", "space_group": "P-3m1", "property": "refractive index and optical absorption", "method": {"name": "r²SCAN+U by independent particles, moved to HSE06's gap, without excitons, local fields, phonons or spin–orbit coupling", "program": "dft", "known_error": "We have no test on magnets, and in our tests on 54 other crystals with direct gaps over 1.2 eV, it missed the refractive index measured below the gap by 3% on average."}, "notes": ["The onsets share the error of HSE06's gap. In our tests on 44 magnetic insulators of 3d metals, HSE06 missed the measured gap, mostly an edge of absorption, by 0.7 eV on average, and was usually too wide.", "The remaining notes are on the crystal's structure and ground state.", "In our tests on oxides of divalent Mn or Ni, the gap in r²SCAN with a U was mostly too narrow, by up to 1.8 eV.", "r²SCAN+U can choose the wrong magnetic order, or give one to a crystal that really has none."], "caution": "Some of these results are doubtful; see the notes after them.", "structure": {"cell": {"a": 5.09, "c": 6.542}, "sites": [["Ce", "1a", 0, 0, 0], ["Ni", "1b", 0, 0, 0.5], ["P", "2d", "1/3", "2/3", 0.216], ["O", "2d", "1/3", "2/3", 0.9822], ["O", "6i", 0.1679, 0.8321, 0.2875]], "relaxed_in": "r²SCAN+U (U = 1 eV on Ce and 2.4 eV on Ni)", "starting_structure": "a calculated one from the Alexandria database"}, "values": {"refractive_index_at_long_wavelengths": 2.01, "electronic_permittivity": 4.04, "refractive_index_at_589_nm": 2.27, "refractive_index_at_589_nm_by_polarisation": {"across c": 2.3, "along c": 2.22}, "birefringence_at_long_wavelengths": 0.012, "birefringence_at_589_nm": 0.076, "abbe_number": null, "onset_of_direct_absorption_at_1_per_μm_eV": 2.36, "onset_above_band_gap_eV": 0.09, "onset_of_direct_absorption_at_10_per_μm_eV": 2.46, "direct_absorption_at_589_nm_per_μm": 0, "efficiency_of_an_ideal_solar_cell_0.5_μm_thick_by_direct_absorption_percent": 14.9}, "ground_state": {"method": "r²SCAN+U", "program": "dft", "energy_above_hull_meV_per_atom": 50, "magnetic_order": "antiferromagnetic"}, "notes_on_the_results": {"notes": ["Every transition is moved up by 1.16 eV, which makes the least direct gap 2.28 eV, as in HSE06. That is also its band gap, to within 0.02 eV.", "The transition across r²SCAN+U's least direct gap is forbidden or nearly so: its Kane energy 2|p|²/m is under 0.01 eV. No transition at that point up to 3.0 eV higher has a mean Kane energy of 1 eV.", "The polarisations' onsets lie close together: their spread, from where one reaches 1 per μm to where all do, is 0.02 eV.", "Up to 9 eV, the mean ε₂, smoothed by 0.1 eV, has 5 peaks, of which the lowest in energy and the most prominent are 3.5 at 2.8 eV, 3.9 at 3.5 eV, 1.2 at 6.1 eV and 2.0 at 7.7 eV.", "The mean index rises by 0.3532 from 656 to 486 nm, for an Abbe number of 3.6, which doesn't count, since the crystal absorbs at or near those wavelengths.", "Sunlight (AM1.5G) offers 9.4 mA/cm² above the band gap of 2.27 eV, of which a film 500 nm thick on a mirror, with no reflection at its front, absorbs 8.2. With only the radiative loss of a perfect absorber with that gap, a film's efficiency would be 14.9%. That is as uncertain as the absorption near the edge.", "The shift exceeds the gap that it corrects, so the strength of the absorption near the edge is uncertain. Where that absorption is strong, the index is uncertain too, even at long wavelengths. In a magnet one shift for all transitions is crude, and those within an ion's own shell, which colour many such crystals, are missing. r²SCAN+U misplaces the f levels of Ce, so the transitions from or to them are unreliable.", "The order of its spins splits polarisations that the given structure makes alike, so the spread of the onsets is unsure, and the birefringence may owe something to that order."]}, "run_times": {"this_property": ["HSE06 single point with band energies (24 atoms, 24 k-points, bands at 5 k-points, spin-polarised): 4.2 min on 16 vCPUs (Intel Xeon).", "r²SCAN+U single point with independent-particle optics, 2 runs (24 atoms, 144 k-points, spin-polarised): 48 s (1 k-point for the optics, 65 empty bands) and 21 min (100 empty bands, k·p interpolation between the k-points) on 16 vCPUs (Intel Xeon).", "Together these used 6.8 vCPU-hours."]}}